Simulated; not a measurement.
{"formula": "Sr2Cu3O5", "space_group": "Cmmm", "property": "barrier to an ion's migration", "of": {"ion": "O", "charge": -2, "mechanism": "vacancy", "path": "the easiest that leads in all three directions"}, "method": {"name": "r²SCAN in a supercell, on paths from nudged elastic bands in the learned potential PET-OMat", "program": "The DFT code, with UPET 0.3.1 and ASE 3.30 for the paths", "known_error": "For doubly charged ions in magnets we have compared only two barriers with measurements, and r²SCAN+U was within the measured range for Co in CoO, and 0.4 eV above it for Ni in NiO, where half of that came from a saddle that ended in a higher electronic state."}, "notes": ["The barrier is the least energy, above the lowest form of one isolated vacancy, at which the hops that were found join into one network in three directions. The energy to make the vacancy, its binding to other defects, and zero-point motion are left out.", "The supercell has 80 atoms and repeats every 10.5 Å, with the crystal's lattice held. The vacancy is made by removing O²⁻, against a uniform background charge, so no polaron goes with it.", "The potential's own figures come from structures that the learned potential PET-OMat relaxed and DFT didn't. The potential was trained on PBE, and has no notion of charge.", "The limiting hop is that of DFT's path, and needn't be the one that sets the potential's own barrier.", "An element's sites are numbered in the order in which the structure lists them.", "The search follows a limited number of forms and hops, and can miss a lower path.", "Fixed settings of the search for hops, unless a run says otherwise: BFGS relaxes the defect's forms to 0.015 eV/Å or for 150 steps, whichever comes first. Each hop is first relaxed halfway along, in up to 5 of the roomiest ways past the atoms in between. Only hops that may bear on a barrier, and a few more, get a band, by one of those ways. Another way gets one only if its middle lies below that band's top, so a lower way can be missed. A band starts with 5 to 9 images between its ends, and has springs of 1 eV/Å² and the improved tangent. FIRE moves it to 0.3 eV/Å or for 25 steps, and then, with its top image climbing and looser limits for the others, to 0.04 eV/Å or for 80 steps. A band that passes a resting place is split there. A top image that hasn't settled is then moved on its own, by BFGS. A hop is given up if its ends relax to other places, if over 0.12 eV/Å is left on its top image, or if an atom jumps over 2.2 Å between images. In a larger cell BFGS relaxes each form and saddle to 0.01 eV/Å or for 110 steps, with a saddle kept from moving along its unstable mode, or along its band if none is found. It counts as lost there if its fastest atom's distance to one of its 4 nearest neighbours changes by over 0.3 Å. Any band still running 120 minutes into the search is stopped, and so is any relaxation at 180 minutes.", "Fixed settings of the denser bands in PET-OMat: up to 12 hops that still have no saddle, and may decide the easiest path or the barrier that was asked for, get such bands from two starts, and keep the lower. Those have 7 to 35 images between their ends, whatever number the run has set, and springs of 5 eV/Å². FIRE moves them whole for up to 250 steps, and only then do their top images climb, by BFGS. They are given up 220 minutes into the search, and in this potential the search's other two limits on time are 180 minutes longer than usual.", "Fixed settings of DFT's correction of a hop: it takes up to 10 quasi-Newton steps, which start from the potential's force constants and move no atom over 0.2 Å. They end once the next is predicted to change the energy by under 0.02 eV, or 0.06 after the last that is allowed, and that change is added. A saddle whose first forces reach 0.15 eV/Å (rms) is also tested by a step off it, if any step is left.", "The remaining notes are on the crystal's structure and ground state.", "r²SCAN can choose the wrong magnetic order, or give one to a crystal that really has none."], "caution": "Some of these results are doubtful; see the notes after them.", "values": {"barrier_in_all_three_directions_eV": 1.56, "hops_calculated_in_DFT": [{"between": "O2 and O2", "length_Å": 2.67, "direction": "in the ab plane", "saddle_above_the_lowest_form_eV": 1.14}, {"between": "O1 and O3", "length_Å": 2.76, "direction": "in the ab plane", "saddle_above_the_lowest_form_eV": 1.26}, {"between": "O2 and O3", "length_Å": 2.79, "direction": "in the ab plane", "saddle_above_the_lowest_form_eV": 1.56}], "energy_above_the_lowest_form_eV": {"O2": 0.0, "O1": 0.05}, "neighbours_of_the_moving_ion": {"at_the_limiting_saddle": "1 Cu at 1.72 Å and 2 Sr at 2.33 Å", "nearest_other_atom_there": "Cu at 2.91 Å", "nearest_Cu_there_had_they_not_moved": "1.45 Å", "nearest_Cu_when_it_is_on_its_lattice_site": "2 at 1.93 Å"}, "by_the_learned_potential_alone": {"barrier_in_all_three_directions_without_size_correction_eV": 1.67, "energies_along_the_limiting_hop_without_size_correction_eV": [0.0, 0.26, 0.82, 1.41, 1.66, 1.13, 0.73], "limiting_hop_bows_by_Å": 0.2}}, "structure": {"cell": {"a": 3.916, "b": 19.346, "c": 3.473}, "sites": [["Sr", "4i", 0, 0.1017, 0], ["Cu", "2c", 0.5, 0, 0.5], ["Cu", "4j", 0, 0.3009, 0.5], ["O", "2d", 0, 0, 0.5], ["O", "4j", 0, 0.203, 0.5], ["O", "4j", 0, 0.3998, 0.5]], "relaxed_in": "r²SCAN", "starting_structure": "a calculated one from the Materials Project"}, "ground_state": {"method": "r²SCAN", "program": "dft", "energy_above_hull_meV_per_atom": 7, "magnetic_order": "antiferromagnetic"}, "notes_on_the_results": {"notes": ["As the potential relaxes it in this supercell, without DFT, the vacancy is lowest at O2. It is 0.44 eV higher at O1 and 0.73 eV higher at O3.", "The path also needs 1 other kind of hop, with a lower saddle, which this calculation left to the potential.", "The barrier isn't corrected for the strain between the defect and its periodic copies, which is often worth 0.1 eV. The potential's correction, from a cell of 320 atoms (17.1 Å), wasn't applied, since the potential misses r²SCAN's energy for a form or saddle here by over 0.2 eV. The potential's own barrier is about the same in both cells, at 1.67 and 1.67 eV.", "The supercell's net moment is 0.0 μB with the vacancy at rest, and 0.0 at the saddle. Each was started from one pattern of spins, and other states of the spins or orbitals, which weren't searched, could shift the barrier.", "On the potential's vacancy and saddle, r²SCAN found forces of 0.25 eV/Å (rms). Relaxing them in r²SCAN moved atoms by up to 0.14 Å. That took 1 step for the vacancy and 3 steps for the saddle.", "Of 15 candidate hops, the potential has a finished band for 9. With no correction for the cell's size, it has the limiting hop's top at 1.66 eV. The lowest hops that this calculation left to the potential are one from O2 to O2, of 3.47 Å along c, with its top at 0.96 eV; one from O1 to O1, of 3.47 Å along c, at 1.43 eV; one from O3 to O3, of 3.47 Å along c, at 1.63 eV. Those with no finished band include one from O2 to O3, of 3.81 Å along b, whose roughly relaxed middle lies at 2.14 eV.", "The easiest path, which crosses the crystal along c, takes 1.00 eV with a size correction, by a calculation that rests partly on structures which only the potential relaxed.", "To the potential this lattice is squeezed, with a mean pressure of 3.8 GPa, which can shift its own values. PET-OMat takes no spins as input, and learned mostly from parallel ones.", "In the supercell the potential has 0.96 eV for the saddle that limits its own easiest path, and on the same structures, with no atom moved, a second potential, MACE-MPA-0, has 0.79 eV.", "The remaining notes are on the crystal's structure and ground state.", "Learned potentials relaxed some other structures of this formula and put them higher, and DFT didn't calculate them, so one may still be lower.", "Without a U, the gap in r²SCAN of a compound with moments on an open d shell can be several times too narrow."]}, "run_times": {"this_property": ["The learned potential PET-OMat, relaxations and nudged elastic bands for a vacancy's hops, then single points of the smaller cell in MACE-MPA-0 (79 atoms, at least 9 paths, minima and saddles relaxed again with 319 atoms): 8.8 min on 16 vCPUs (Intel Xeon).", "The learned potential PET-OMat, finite-difference Hessian to precondition DFT's steps, 5 runs (79 atoms): 45 to 74 s each on 4 vCPUs, summing to 5.3 min.", "r²SCAN single point, 17 runs (79 atoms, 8 k-points, spin-polarised, charged cell): 60 to 98 s each on 16 vCPUs (AMD EPYC), summing to 22 min.", "Together these used 8.7 vCPU-hours."]}}